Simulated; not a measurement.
{"material": "TiAl on ZnSe(110)", "family": "semiconductors under one contact", "design": {"semiconductor": "ZnSe", "face": "(110)", "contact": "TiAl"}, "name": "TiAl on ZnSe(110)", "semiconductor": "ZnSe", "semiconductor_face": "(110)", "contact": "TiAl", "contact_structure": "L1₀", "contact_space_group": "P4/mmm", "spin": "none, so any magnetic order is left out", "terminating_element": null, "segregated_element": null, "method": "Periodic cells of alternating semiconductor and contact, each with two interfaces and its own orientation of the contact, which takes the strain. The learned potential PET-MAD chose each cell's endings and arrangement. Our DFT code then relaxed all but the semiconductor's middle in r²SCAN (PAW, 480 eV). A barrier joins r²SCAN's Fermi level to the bulk's HSE06 band edges through the electrostatic potential in that middle, with spin–orbit coupling in the valence edge. It and the interface energy are means of the cell's two interfaces. The interface energy is against the bulk semiconductor and the strained contact, whose strain energy is the learned potential's, at the chemical potentials given, which are in the middle of any range that is left free, and against the pure element for any added atoms. That with no reservoir has each cell at the potentials that favour it least, of those that the two crystals allow. A relaxation has settled once its forces are under 0.12 eV/Å and the next step promises under 0.03 eV, or once they are under 0.35 eV/Å and two steps have gained under 0.03 eV.", "check_against_measurements": {"summary": "The calculated electron barriers were compared with 84 published values, for cleanly laid metals and a few silicides on 16 semiconductors, and their difference between two semiconductors under one contact was 0.42 eV off (root mean square), or 0.38 eV without two partly finished cases. Diamond, SiC, GaN and ZnO were then set aside, as their barriers had been 0.6 to 1.2 eV off in separate checks of changing the contact, and on the other eleven it was 0.30 eV off, against 0.58 eV for predicting none, with barriers that were 0.16 eV too low on average, and nearly 0.4 eV on ZnS, ZnTe and CdTe. The difference between two contacts on one III–V crystal was worse than predicting none, and so was that between two nitrides or other such compounds on Si or Ge. On Ge, counting a later comparison, six of the seven contacts that were calculated under 0.35 eV measure 0.49 to 0.60. The ordered alloys, InAs, GaSb, AlSb, AlP, BP, BAs, BeTe, CdSe, the polar faces of CdS, compound contacts on any of these but Si and Ge, hole barriers, interface energies and the effect of changing the face are unchecked.", "properties": {"electron barrier": {"bar": "missed, with an error in a change of 0.42 eV, against a bar of 0.40 and 1.50 for predicting no change, once two partly finished cases are counted", "least_change_taken_as_resolved": "0.45 eV"}}, "failed": {"a barrier's change between two contacts on one III–V crystal": "an error in a change of 0.22 eV, against a bar of 0.40 and 0.17 for predicting no change", "a barrier's change between two nitrides or other such compounds on Si or Ge": "an error in a change of 0.36 eV, against a bar of 0.40 and 0.26 for predicting no change"}}, "notes": ["every interface is clean and at 0 K; the search lets the outer 3 to 4 Å of each crystal mix, which for a reactive metal can take up most or all of the contact, as that may be only 11 Å thick", "the search is short and can miss the lowest arrangement, and the barriers have no image lowering or band bending", "the k-mesh is shifted to leave out the zone's centre, so states at a band's very edge aren't sampled; a negative barrier means that the Fermi level lies in the band, and its size is rough", "VASP supplied the band edges' small steps from the k-mesh to the true extrema, and the spin–orbit shift"], "caution": "Some of these results are doubtful; see the notes after them.", "electron_barrier_eV": 0.67, "hole_barrier_eV": 1.62, "hse06_band_gap_eV": 2.29, "interface_energy_J_per_m2": 0.15, "interface_energy_with_no_reservoir_J_per_m2": 1.33, "values_are": "means over the cells", "cells_without_a_result": 0, "barrier_standard_error_eV": 0.49, "barrier_standard_error_is": "from these cells' scatter", "chemical_potentials_against_the_elements_eV": {"Zn": -0.85, "Se": -0.85, "Ti": -0.45, "Al": -0.45}, "cells": [{"contact_face": "(110)", "contact_strains_percent": [0.8, -1.4], "area_angstrom2": 45.4, "formula": "Al16Se29Ti21Zn24", "electron_barrier_eV": 0.18, "hole_barrier_eV": 2.11, "interface_energy_J_per_m2": 0.14, "rough_electron_barriers_at_the_semiconductors_upper_and_lower_faces_from_the_field_in_its_middle_eV": [-0.07, 0.44], "k_mesh": [4, 4, 1], "largest_force_eV_per_angstrom": 0.068, "relaxation_settled": true, "thickest_mixed_layer_angstrom": 0.6, "contact_atoms": 37, "contact_atoms_over_3.6_angstrom_from_the_semiconductors": 23, "structure_from_the_learned_potential": {"lattice_angstrom": [[4.007, 5.667, 0.0], [-4.007, 5.667, 0.0], [-1.999, -0.593, 39.724]], "species": ["Ti", "Ti", "Ti", "Ti", "Al", "Al", "Al", "Al", "Ti", "Ti", "Ti", "Ti", "Se", "Se", "Se", "Ti", "Se", "Se", "Zn", "Zn", "Se", "Se", "Zn", "Zn", "Zn", "Zn", "Se", "Se", "Se", "Se", "Zn", "Zn", "Se", "Se", "Zn", "Zn", "Se", "Se", "Zn", "Zn", "Se", "Se", "Zn", "Zn", "Se", "Se", "Zn", "Zn", "Se", "Se", "Zn", "Zn", "Se", "Se", "Zn", "Zn", "Se", "Se", "Zn", "Zn", "Zn", "Zn", "Se", "Se", "Se", "Se", "Ti", "Ti", "Ti", "Ti", "Al", "Al", "Al", "Al", "Ti", "Ti", "Ti", "Ti", "Al", "Al", "Al", "Al", "Ti", "Ti", "Ti", "Ti", "Al", "Al", "Al", "Al"], "cartesian_positions_angstrom": [[-0.028, 9.012, -18.529], [0.027, 3.345, -18.528], [0.023, 6.168, -18.526], [-0.024, 0.502, -18.526], [-2.005, 4.756, -17.288], [-2.006, 7.592, -17.22], [2.002, 7.577, -17.213], [2.002, 4.754, -16.984], [0.06, 8.995, -15.688], [-0.062, 3.328, -15.686], [0.042, 0.498, -15.674], [-0.045, 6.164, -15.675], [-2.007, 4.746, -14.748], [-2.004, 7.856, -14.372], [2.002, 7.227, -14.221], [2.003, 4.702, -14.042], [0.1, 4.335, -12.088], [-0.101, 10.004, -12.087], [2.004, 8.639, -12.05], [-2.003, 8.535, -11.734], [2.003, 7.168, -10.079], [-2.004, 6.975, -9.972], [-0.076, 11.322, -10.015], [0.076, 5.655, -10.015], [-2.002, 8.483, -8.0], [2.004, 8.513, -8.004], [-0.017, 9.915, -8.025], [0.017, 4.248, -8.026], [-2.004, 7.084, -6.011], [2.004, 7.084, -6.011], [0.0, 0.0, -6.011], [0.0, 5.667, -6.011], [0.0, 9.918, -4.007], [0.0, 4.25, -4.007], [-2.004, 8.501, -4.007], [-2.004, 2.834, -4.007], [-2.004, 7.084, -2.004], [2.004, 7.084, -2.004], [0.0, 0.0, -2.004], [0.0, 5.667, -2.004], [0.0, 9.918, 0.0], [0.0, 4.25, 0.0], [-2.004, 8.501, 0.0], [-2.004, 2.834, 0.0], [-2.004, 7.084, 2.004], [2.004, 7.084, 2.004], [0.0, 0.0, 2.004], [0.0, 5.667, 2.004], [0.0, 9.918, 4.007], [0.0, 4.25, 4.007], [2.004, 2.834, 4.007], [-2.004, 2.834, 4.007], [-2.004, 7.084, 6.011], [2.004, 7.084, 6.011], [0.0, 0.0, 6.011], [0.0, 5.667, 6.011], [0.0, 9.897, 7.989], [0.0, 4.229, 7.989], [2.004, 8.494, 8.005], [-2.003, 8.494, 8.005], [0.008, 11.478, 9.801], [0.008, 5.81, 9.801], [-1.997, 7.119, 10.238], [2.01, 7.119, 10.238], [0.0, 4.098, 11.62], [0.001, 9.766, 11.621], [-1.998, 8.364, 12.656], [2.007, 8.364, 12.656], [-2.002, 5.58, 12.673], [2.005, 5.58, 12.673], [0.002, 1.324, 14.097], [0.002, 6.992, 14.098], [0.003, 9.831, 14.236], [0.003, 4.164, 14.234], [2.006, 5.589, 15.501], [-2.0, 5.589, 15.502], [2.009, 8.406, 15.501], [-2.001, 8.406, 15.501], [0.003, 4.164, 16.956], [0.003, 7.006, 16.924], [0.003, 9.832, 16.959], [0.002, 1.328, 16.924], [1.996, 5.587, 18.35], [2.018, 8.411, 18.35], [-1.988, 5.587, 18.35], [-2.011, 8.411, 18.35], [0.003, 4.167, 19.774], [0.003, 7.016, 19.759], [0.003, 9.833, 19.738], [0.003, 1.313, 19.754]]}, "structure_relaxed_in_r2scan": {"lattice_angstrom": [[4.007, 5.667, 0.0], [-4.007, 5.667, 0.0], [-1.997, -0.603, 39.723]], "species": ["Ti", "Ti", "Ti", "Ti", "Al", "Al", "Al", "Al", "Ti", "Ti", "Ti", "Ti", "Se", "Se", "Se", "Ti", "Se", "Se", "Zn", "Zn", "Se", "Se", "Zn", "Zn", "Zn", "Zn", "Se", "Se", "Se", "Se", "Zn", "Zn", "Se", "Se", "Zn", "Zn", "Se", "Se", "Zn", "Zn", "Se", "Se", "Zn", "Zn", "Se", "Se", "Zn", "Zn", "Se", "Se", "Zn", "Zn", "Se", "Se", "Zn", "Zn", "Se", "Se", "Zn", "Zn", "Zn", "Zn", "Se", "Se", "Se", "Se", "Ti", "Ti", "Ti", "Ti", "Al", "Al", "Al", "Al", "Ti", "Ti", "Ti", "Ti", "Al", "Al", "Al", "Al", "Ti", "Ti", "Ti", "Ti", "Al", "Al", "Al", "Al"], "cartesian_positions_angstrom": [[-0.016, 9.025, -18.537], [0.012, 3.358, -18.537], [0.006, 6.183, -18.53], [-0.012, 0.516, -18.53], [-2.006, 4.769, -17.31], [-2.006, 7.616, -17.241], [2.001, 7.575, -17.244], [2.001, 4.768, -17.008], [0.079, 9.007, -15.697], [-0.083, 3.341, -15.697], [0.052, 0.503, -15.666], [-0.057, 6.17, -15.667], [-2.006, 4.759, -14.764], [-2.005, 7.883, -14.399], [2.001, 7.232, -14.234], [2.001, 4.716, -14.142], [0.081, 4.31, -12.05], [-0.085, 9.977, -12.05], [2.002, 8.621, -12.056], [-2.006, 8.553, -11.71], [2.003, 7.154, -10.048], [-2.005, 6.968, -9.947], [-0.077, 11.312, -10.033], [0.076, 5.644, -10.033], [-2.004, 8.487, -8.016], [2.003, 8.516, -8.02], [-0.015, 9.918, -8.002], [0.015, 4.251, -8.002], [-2.004, 7.084, -6.011], [2.004, 7.084, -6.011], [0.0, 0.0, -6.011], [0.0, 5.667, -6.011], [0.0, 9.918, -4.007], [0.0, 4.25, -4.007], [-2.004, 8.501, -4.007], [-2.004, 2.834, -4.007], [-2.004, 7.084, -2.004], [2.004, 7.084, -2.004], [0.0, 0.0, -2.004], [0.0, 5.667, -2.004], [0.0, 9.918, 0.0], [0.0, 4.25, 0.0], [-2.004, 8.501, 0.0], [-2.004, 2.834, 0.0], [-2.004, 7.084, 2.004], [2.004, 7.084, 2.004], [0.0, 0.0, 2.004], [0.0, 5.667, 2.004], [0.0, 9.918, 4.007], [0.0, 4.25, 4.007], [2.004, 2.834, 4.007], [-2.004, 2.834, 4.007], [-2.004, 7.084, 6.011], [2.004, 7.084, 6.011], [0.0, 0.0, 6.011], [0.0, 5.667, 6.011], [0.002, 9.897, 7.962], [0.002, 4.231, 7.965], [2.006, 8.482, 8.059], [-2.001, 8.482, 8.059], [0.004, 11.47, 9.828], [0.004, 5.803, 9.831], [-2.0, 7.134, 10.179], [2.008, 7.134, 10.179], [0.004, 4.1, 11.606], [0.004, 9.768, 11.6], [-1.997, 8.37, 12.671], [2.006, 8.37, 12.671], [-2.003, 5.561, 12.716], [2.009, 5.561, 12.716], [0.004, 1.33, 14.089], [0.004, 6.994, 14.09], [0.004, 9.831, 14.228], [0.004, 4.164, 14.226], [2.01, 5.586, 15.488], [-2.002, 5.586, 15.488], [2.006, 8.422, 15.491], [-1.998, 8.422, 15.491], [0.004, 4.17, 16.944], [0.004, 7.008, 16.909], [0.004, 9.837, 16.949], [0.004, 1.338, 16.912], [1.989, 5.591, 18.346], [2.024, 8.422, 18.347], [-1.982, 5.591, 18.346], [-2.016, 8.422, 18.347], [0.004, 4.172, 19.796], [0.004, 7.014, 19.758], [0.004, 9.839, 19.731], [0.004, 1.324, 19.752]]}}, {"contact_face": "(110)", "contact_strains_percent": [0.8, -1.4], "area_angstrom2": 68.1, "formula": "Al24Se43Ti30Zn34", "electron_barrier_eV": 1.16, "hole_barrier_eV": 1.13, "interface_energy_J_per_m2": 0.15, "rough_electron_barriers_at_the_semiconductors_upper_and_lower_faces_from_the_field_in_its_middle_eV": [0.96, 1.35], "k_mesh": [4, 4, 1], "largest_force_eV_per_angstrom": 0.062, "relaxation_settled": true, "thickest_mixed_layer_angstrom": 0.0, "contact_atoms": 54, "contact_atoms_over_3.6_angstrom_from_the_semiconductors": 30, "structure_from_the_learned_potential": {"lattice_angstrom": [[4.007, 5.667, 0.0], [-8.015, 5.667, 0.0], [-4.67, 0.161, 39.966]], "species": ["Ti", "Ti", "Ti", "Ti", "Ti", "Ti", "Al", "Al", "Al", "Al", "Al", "Al", "Ti", "Ti", "Ti", "Ti", "Ti", "Ti", "Se", "Se", "Se", "Se", "Se", "Se", "Se", "Se", "Zn", "Zn", "Zn", "Zn", "Zn", "Zn", "Se", "Se", "Se", "Se", "Se", "Se", "Zn", "Zn", "Zn", "Se", "Se", "Se", "Zn", "Zn", "Zn", "Se", "Se", "Se", "Zn", "Zn", "Zn", "Se", "Se", "Se", "Zn", "Zn", "Zn", "Se", "Se", "Se", "Zn", "Zn", "Zn", "Se", "Se", "Se", "Zn", "Zn", "Zn", "Se", "Se", "Se", "Zn", "Zn", "Zn", "Se", "Se", "Se", "Zn", "Zn", "Zn", "Zn", "Zn", "Zn", "Se", "Se", "Se", "Se", "Zn", "Se", "Se", "Se", "Se", "Ti", "Ti", "Ti", "Ti", "Ti", "Ti", "Al", "Al", "Al", "Al", "Al", "Al", "Ti", "Ti", "Ti", "Ti", "Ti", "Ti", "Al", "Al", "Al", "Al", "Al", "Al", "Ti", "Ti", "Ti", "Ti", "Ti", "Ti", "Al", "Al", "Al", "Al", "Al", "Al"], "cartesian_positions_angstrom": [[-5.238, 6.817, -17.108], [-2.563, 7.763, -17.104], [-3.892, 3.05, -17.09], [-7.914, 5.861, -17.088], [-1.219, 3.995, -17.066], [1.434, 4.917, -17.068], [-5.903, 4.455, -15.822], [-3.189, 5.431, -15.798], [-1.896, 1.62, -15.788], [-4.609, 9.145, -15.794], [-0.556, 6.406, -15.667], [0.77, 2.506, -15.666], [-5.2, 6.707, -14.278], [-3.839, 3.175, -14.259], [-2.594, 7.874, -14.264], [-3.962, 11.404, -14.252], [1.364, 4.924, -14.167], [-1.15, 4.002, -14.164], [-1.895, 1.626, -13.244], [-2.966, 5.605, -13.191], [-4.833, 8.965, -13.192], [-5.903, 4.468, -13.163], [0.114, 4.433, -12.096], [-1.994, 7.203, -10.173], [-6.032, 7.146, -10.168], [1.994, 7.158, -10.03], [-0.014, 5.799, -9.939], [-3.993, 6.06, -9.584], [-0.014, 0.351, -9.52], [-6.049, 8.473, -8.088], [-1.971, 8.45, -8.085], [-1.988, 2.83, -8.031], [-0.005, 4.262, -8.026], [-4.003, 4.248, -8.01], [-4.003, 9.857, -7.985], [-2.004, 7.084, -6.011], [-6.011, 7.084, -6.011], [-2.004, 1.417, -6.011], [-4.007, 5.667, -6.011], [-8.014, 5.667, -6.011], [0.0, 5.667, -6.011], [-4.007, 4.25, -4.007], [-4.007, 9.918, -4.007], [0.0, 4.25, -4.007], [-2.004, 8.501, -4.007], [-6.011, 8.501, -4.007], [-2.004, 2.834, -4.007], [-2.004, 7.084, -2.004], [-6.011, 7.084, -2.004], [-2.004, 1.417, -2.004], [-4.007, 5.667, -2.004], [-8.014, 5.667, -2.004], [0.0, 5.667, -2.004], [-4.007, 4.25, 0.0], [-4.007, 9.918, 0.0], [0.0, 4.25, 0.0], [-2.004, 8.501, 0.0], [-6.011, 8.501, 0.0], [-2.004, 2.834, 0.0], [-2.004, 7.084, 2.004], [-6.011, 7.084, 2.004], [-2.004, 1.417, 2.004], [-4.007, 5.667, 2.004], [-8.014, 5.667, 2.004], [0.0, 5.667, 2.004], [-4.007, 4.25, 4.007], [-4.007, 9.918, 4.007], [0.0, 4.25, 4.007], [-2.004, 8.501, 4.007], [-6.011, 8.501, 4.007], [-2.004, 2.834, 4.007], [-2.004, 7.084, 6.011], [-6.011, 7.084, 6.011], [-2.004, 1.417, 6.011], [-4.007, 5.667, 6.011], [-8.014, 5.667, 6.011], [0.0, 5.667, 6.011], [-0.006, 4.204, 7.989], [-3.978, 9.924, 8.026], [-4.024, 4.219, 8.003], [-5.978, 8.519, 8.026], [-1.999, 8.441, 8.06], [-2.032, 2.793, 8.071], [0.002, 6.009, 9.548], [-0.011, 0.385, 9.619], [-4.015, 5.786, 9.84], [-5.988, 7.211, 10.113], [-2.015, 7.118, 10.086], [1.98, 7.179, 10.167], [-4.476, 4.6, 12.142], [-5.307, 6.856, 12.828], [-7.709, 5.72, 13.224], [1.386, 4.698, 13.245], [-1.488, 3.442, 13.304], [-2.487, 7.482, 13.327], [-1.819, 9.818, 14.288], [-3.283, 5.075, 14.318], [-4.547, 8.995, 14.319], [0.774, 2.382, 14.34], [-0.623, 5.91, 14.378], [2.141, 6.872, 14.402], [-5.226, 6.561, 15.774], [0.104, 8.341, 15.776], [-3.847, 11.26, 15.888], [-2.57, 7.461, 15.888], [-1.264, 3.637, 15.906], [1.44, 4.618, 15.922], [-1.882, 9.827, 17.162], [-4.562, 8.876, 17.182], [-3.236, 5.088, 17.176], [0.782, 2.254, 17.192], [-0.566, 6.026, 17.198], [2.113, 6.972, 17.214], [0.106, 8.401, 18.605], [-3.895, 11.22, 18.632], [-2.561, 7.456, 18.63], [-1.22, 3.676, 18.641], [1.447, 4.611, 18.643], [-5.226, 6.504, 18.602], [-1.886, 9.817, 20.033], [2.105, 6.991, 20.033], [-4.566, 8.85, 20.031], [-3.232, 5.09, 20.035], [-0.555, 6.054, 20.034], [0.787, 2.238, 20.031], [0.105, 8.4, 21.464], [-3.895, 11.221, 21.424], [-2.559, 7.452, 21.433], [-1.221, 3.678, 21.425], [1.448, 4.614, 21.42], [-5.224, 6.502, 21.465]]}, "structure_relaxed_in_r2scan": {"lattice_angstrom": [[4.007, 5.667, 0.0], [-8.015, 5.667, 0.0], [-4.672, 0.158, 39.986]], "species": ["Ti", "Ti", "Ti", "Ti", "Ti", "Ti", "Al", "Al", "Al", "Al", "Al", "Al", "Ti", "Ti", "Ti", "Ti", "Ti", "Ti", "Se", "Se", "Se", "Se", "Se", "Se", "Se", "Se", "Zn", "Zn", "Zn", "Zn", "Zn", "Zn", "Se", "Se", "Se", "Se", "Se", "Se", "Zn", "Zn", "Zn", "Se", "Se", "Se", "Zn", "Zn", "Zn", "Se", "Se", "Se", "Zn", "Zn", "Zn", "Se", "Se", "Se", "Zn", "Zn", "Zn", "Se", "Se", "Se", "Zn", "Zn", "Zn", "Se", "Se", "Se", "Zn", "Zn", "Zn", "Se", "Se", "Se", "Zn", "Zn", "Zn", "Se", "Se", "Se", "Zn", "Zn", "Zn", "Zn", "Zn", "Zn", "Se", "Se", "Se", "Se", "Zn", "Se", "Se", "Se", "Se", "Ti", "Ti", "Ti", "Ti", "Ti", "Ti", "Al", "Al", "Al", "Al", "Al", "Al", "Ti", "Ti", "Ti", "Ti", "Ti", "Ti", "Al", "Al", "Al", "Al", "Al", "Al", "Ti", "Ti", "Ti", "Ti", "Ti", "Ti", "Al", "Al", "Al", "Al", "Al", "Al"], "cartesian_positions_angstrom": [[-5.238, 6.816, -17.11], [-2.566, 7.767, -17.11], [-3.89, 3.058, -17.099], [-7.923, 5.863, -17.099], [-1.226, 4.0, -17.087], [1.441, 4.912, -17.09], [-5.908, 4.457, -15.848], [-3.189, 5.436, -15.799], [-1.902, 1.625, -15.794], [-4.615, 9.144, -15.796], [-0.554, 6.399, -15.676], [0.762, 2.518, -15.675], [-5.243, 6.717, -14.307], [-3.857, 3.145, -14.305], [-2.564, 7.863, -14.301], [-3.954, 11.439, -14.308], [1.365, 4.914, -14.165], [-1.153, 3.997, -14.156], [-1.902, 1.622, -13.265], [-2.973, 5.603, -13.206], [-4.833, 8.962, -13.202], [-5.912, 4.46, -13.217], [0.111, 4.427, -12.092], [-1.988, 7.206, -10.158], [-6.025, 7.15, -10.157], [2.0, 7.163, -10.026], [-0.008, 5.797, -9.935], [-3.986, 6.065, -9.564], [-0.006, 0.359, -9.496], [-6.05, 8.476, -8.085], [-1.967, 8.448, -8.08], [-1.987, 2.827, -8.028], [-0.004, 4.26, -8.015], [-4.0, 4.243, -8.0], [-4.001, 9.853, -7.975], [-2.004, 7.084, -6.011], [-6.011, 7.084, -6.011], [-2.004, 1.417, -6.011], [-4.007, 5.667, -6.011], [-8.014, 5.667, -6.011], [0.0, 5.667, -6.011], [-4.007, 4.25, -4.007], [-4.007, 9.918, -4.007], [0.0, 4.25, -4.007], [-2.004, 8.501, -4.007], [-6.011, 8.501, -4.007], [-2.004, 2.834, -4.007], [-2.004, 7.084, -2.004], [-6.011, 7.084, -2.004], [-2.004, 1.417, -2.004], [-4.007, 5.667, -2.004], [-8.014, 5.667, -2.004], [0.0, 5.667, -2.004], [-4.007, 4.25, 0.0], [-4.007, 9.918, 0.0], [0.0, 4.25, 0.0], [-2.004, 8.501, 0.0], [-6.011, 8.501, 0.0], [-2.004, 2.834, 0.0], [-2.004, 7.084, 2.004], [-6.011, 7.084, 2.004], [-2.004, 1.417, 2.004], [-4.007, 5.667, 2.004], [-8.014, 5.667, 2.004], [0.0, 5.667, 2.004], [-4.007, 4.25, 4.007], [-4.007, 9.918, 4.007], [0.0, 4.25, 4.007], [-2.004, 8.501, 4.007], [-6.011, 8.501, 4.007], [-2.004, 2.834, 4.007], [-2.004, 7.084, 6.011], [-6.011, 7.084, 6.011], [-2.004, 1.417, 6.011], [-4.007, 5.667, 6.011], [-8.014, 5.667, 6.011], [0.0, 5.667, 6.011], [-0.011, 4.199, 7.976], [-3.987, 9.913, 8.013], [-4.027, 4.226, 8.001], [-5.986, 8.503, 8.03], [-2.001, 8.443, 8.058], [-2.042, 2.794, 8.071], [-0.003, 6.014, 9.519], [-0.01, 0.393, 9.583], [-4.033, 5.795, 9.85], [-6.008, 7.225, 10.108], [-2.018, 7.119, 10.077], [1.976, 7.172, 10.152], [-4.476, 4.59, 12.147], [-5.276, 6.801, 12.912], [-7.688, 5.724, 13.254], [1.387, 4.73, 13.288], [-1.462, 3.45, 13.316], [-2.498, 7.48, 13.329], [-1.786, 9.782, 14.312], [-3.269, 5.065, 14.328], [-4.558, 8.994, 14.324], [0.812, 2.397, 14.337], [-0.614, 5.959, 14.42], [2.123, 6.9, 14.434], [-5.215, 6.534, 15.769], [0.109, 8.354, 15.811], [-3.837, 11.262, 15.888], [-2.574, 7.462, 15.886], [-1.259, 3.64, 15.909], [1.444, 4.624, 15.934], [-1.89, 9.824, 17.192], [-4.562, 8.88, 17.177], [-3.226, 5.093, 17.198], [0.784, 2.26, 17.183], [-0.568, 6.017, 17.202], [2.118, 6.966, 17.216], [0.107, 8.402, 18.614], [-3.896, 11.222, 18.644], [-2.562, 7.457, 18.641], [-1.222, 3.674, 18.651], [1.446, 4.609, 18.655], [-5.228, 6.508, 18.603], [-1.893, 9.818, 20.041], [2.099, 6.999, 20.043], [-4.567, 8.84, 20.034], [-3.23, 5.092, 20.041], [-0.555, 6.059, 20.04], [0.791, 2.227, 20.034], [0.103, 8.398, 21.472], [-3.896, 11.226, 21.431], [-2.562, 7.454, 21.436], [-1.226, 3.672, 21.431], [1.444, 4.613, 21.418], [-5.227, 6.506, 21.477]]}}], "notes_on_the_results": {"notes": ["in cells 1 and 2 the two interfaces together are rich in the semiconductor's anions, as the search could choose among a face's endings and add atoms; a real contact with fewer to draw on could have another barrier", "at electron barriers under 0.22 eV the Fermi level is inside r²SCAN's own conduction band, whose electrons may hold the barrier up", "the search could add or remove atoms at the chemical potentials given, as if from a reservoir, and the interface energy includes what that gained; had the two crystals been their only source, with pure elements left over, the same cells would give 1.33 J/m², or less if those elements reacted in turn", "the calculated gap is 0.2 to 0.4 eV narrower than the measured one"]}, "run_times": ["structure search with the learned potential PET-MAD, 5 runs (90 to 196 atoms): 450 to 692 s each on 16 vCPUs (AMD EPYC, Intel Xeon).", "r²SCAN relaxation in our DFT code, 2 runs (90 to 131 atoms): 149 to 259 s each on 16 vCPUs (AMD EPYC).", "r²SCAN single point in our DFT code (90 atoms): 374 s on 16 vCPUs (Intel Xeon).", "r²SCAN single point in our DFT code (131 atoms): 219 s on 16 vCPUs (AMD EPYC)."]}